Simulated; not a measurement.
{"formula": "Ca6Te5", "space_group": "C2/m", "property": "refractive index and optical absorption", "method": {"name": "r²SCAN+rVV10 by independent particles, moved to HSE06's gap, without excitons, local fields, phonons or spin–orbit coupling", "program": "dft", "known_error": "In our tests on 54 crystals with direct gaps over 1.2 eV, it missed the refractive index measured below the gap by 3% on average, while Abbe numbers were about a quarter too high, and absorption near the edge was often only half the measured."}, "notes": ["If p, d or f levels of Te form a band edge, spin–orbit coupling mixes them, which can brighten a weak or forbidden transition, though not one that parity forbids, and can shrink the spread between polarisations.", "Coordinates of k are in the reciprocal axes of the conventional cell."], "caution": "The crystal's structure or ground state is in some doubt; see the notes after the results.", "structure": {"cell": {"a": 7.691, "b": 13.314, "c": 7.692, "beta": 109.52}, "sites": [["Ca", "4i", 0.2582, 0, 0.7465], ["Ca", "8j", 0.2432, 0.3382, 0.7445], ["Te", "2a", 0, 0, 0], ["Te", "4g", 0, 0.331, 0], ["Te", "4h", 0, 0.1664, 0.5]], "relaxed_in": "r²SCAN+rVV10", "starting_structure": "a calculated one from the Alexandria database"}, "values": {"refractive_index_at_long_wavelengths": 2.79, "electronic_permittivity": 7.77, "refractive_index_at_589_nm": 2.05, "refractive_index_at_589_nm_by_polarisation": {"along b": 1.71, "nearly perpendicular to the ab plane": 2.08, "at 10° from a": 2.33}, "birefringence_at_long_wavelengths": 0.027, "birefringence_at_589_nm": 0.618, "abbe_number": null, "onset_of_direct_absorption_at_1_per_μm_eV": 1.01, "onset_above_band_gap_eV": 0.25, "onset_of_direct_absorption_at_10_per_μm_eV": 1.39, "direct_absorption_at_589_nm_per_μm": 14, "efficiency_of_an_ideal_solar_cell_0.5_μm_thick_by_direct_absorption_percent": 21.2}, "ground_state": {"method": "r²SCAN+rVV10", "program": "dft", "energy_above_hull_meV_per_atom": 68, "magnetic_order": "none"}, "notes_on_the_results": {"notes": ["Every transition is moved up by 0.33 eV, which makes the least direct gap 0.89 eV, as in HSE06. The band gap in HSE06 is 0.76 eV, and without phonons nothing is absorbed between the two.", "The transition across r²SCAN+rVV10's least direct gap, at the zone-boundary point k = (0, 1, 0), is forbidden or nearly so: its Kane energy 2|p|²/m is under 0.01 eV. The first transition at that point whose mean Kane energy is 1 eV or more lies 2.43 eV higher.", "Some polarisation reaches 1 per μm at 0.99 eV, and at 1.11 eV all of them do, a spread of 0.12 eV. The first polarisation lies at 30° from a and the last at 50° from c, 90° apart.", "Up to 8 eV, the mean ε₂, smoothed by 0.1 eV, has peaks of 6.1 at 1.7 eV, 6.9 at 4.0 eV and 8.6 at 6.1 eV.", "Light of 589 nm lies above the direct gap, so the index there is the real part of a complex one, which we haven't tested and which can change fast with the wavelength. The mean index doesn't rise from 656 nm to 486, where it is 2.50 and 2.20, so it has no Abbe number.", "Sunlight (AM1.5G) offers 57.2 mA/cm² above the band gap of 0.76 eV, of which a film 500 nm thick on a mirror, with no reflection at its front, absorbs 48.5 by direct transitions. With only the radiative loss of a perfect absorber with that gap, a film's efficiency would be 21.2%.", "The onsets share the error of HSE06's gap. In our tests on 27 semiconductors to which it gave under 1 eV, HSE06 missed the measured gap by 0.2 eV on average.", "The remaining notes are on the crystal's structure and ground state.", "In r²SCAN+rVV10, a gap as narrow as this crystal's is often half the real one, or less."]}, "run_times": {"this_property": ["HSE06 single point with band energies (11 atoms, 36 k-points, bands at 4 k-points): 25 s on 16 vCPUs (AMD EPYC).", "r²SCAN+rVV10 single point with independent-particle optics (11 atoms, 100 k-points, 164 bands, k·p interpolation between the k-points): 60 s on 16 vCPUs (AMD EPYC).", "r²SCAN+rVV10 single point with independent-particle optics (11 atoms, 100 k-points, 1 k-point for the optics, 49 empty bands): 17 s on 16 vCPUs (AMD EPYC).", "Together these used 27 vCPU-minutes."]}}